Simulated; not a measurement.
{"formula": "Na3DyCl6", "space_group": "P2_1/c", "property": "point defect", "of": {"defect": "interstitial Dy"}, "method": {"name": "r²SCAN+rVV10 supercell at one k-point, searched from several starting structures in PBEsol, corrected for its size, and set against HSE06's band edges, with the 4f electrons of Dy held in the core, as many as Dy³⁺ has", "program": "VASP 6.6.1, with our DFT code for the band edges and the permittivity, and pydefect 0.10.1 for the correction", "known_error": "This sort of defect wasn't checked systematically, but donors' levels deeper than 0.1 eV were 0.4 eV from measured ones on average, and anion vacancies' 0.6 eV; any level at which the 4f shell of Dy gains or loses an electron is missing, and so is any charge that needs one; formation energies were 0.5 eV off for Schottky and Frenkel pairs, nearly all in halides, and a like calculation of neutral oxygen vacancies was 0.8 eV off."}, "notes": ["Charges from +3 to −1 were calculated, in a supercell of 60 atoms whose images lie 9.9 Å apart. There, at one mean-value k-point, away from Γ, VASP relaxed 14 defect structures with PBEsol, and then, with r²SCAN+rVV10, the best at each charge that the defect held. A relaxation stops, often at its first step in the second functional, once it is predicted to gain under 4 meV more in the first or 8 meV in the second, and that gain is counted. One that runs out of steps may have up to 50 meV left. The size correction (after Kumagai and Oba) uses a static permittivity taken as 7 to 40 by axis. In our DFT code's perturbation theory with r²SCAN a polar vibration is too near zero in frequency to fix the permittivity, and that vibration is taken as real and very soft.", "Each charge's spin was chosen at a k-point that splits degenerate levels, and in PBEsol unless another came close there, so a higher one may be the true one. Only its likeliest places were calculated, so a lower one may have been missed. Only the nearest neighbours are listed, so longer bonds may be left out.", "The remaining notes are on the crystal's structure and ground state.", "Dy is calculated as trivalent, with its 4f electrons held in the core, so their moment and levels are left out. Its PAW file is pslibrary's, regenerated with an added f projector that was set by agreement with VASP.", "The gap in r²SCAN+rVV10 is usually too narrow, but the 4f levels that are left out, above all Pr's and Tb's, can really lie inside a wide gap, and make the real one narrower still."], "caution": "Some of these results are doubtful; see the notes after them.", "structure": {"cell": {"a": 6.7, "b": 7.226, "c": 11.932, "beta": 122.89}, "sites": [["Na", "2a", 0, 0, 0], ["Na", "4e", 0.2077, 0.0882, 0.7418], ["Dy", "2d", 0.5, 0, 0.5], ["Cl", "4e", 0.1114, 0.1802, 0.4313], ["Cl", "4e", 0.2518, 0.6917, 0.4205], ["Cl", "4e", 0.4052, 0.0625, 0.2576]], "relaxed_in": "r²SCAN+rVV10", "starting_structure": "a measured one from the Crystallography Open Database"}, "values": {"stable_charges": null, "transition_levels": null, "formation_energy_with_fermi_level_at_valence_band_top_eV": null, "formation_energy_with_fermi_level_in_mid_gap_eV": null}, "ground_state": {"method": "r²SCAN+rVV10", "program": "our DFT code", "energy_above_hull_meV_per_atom": 7, "magnetic_order_without_4f_moments": "none"}, "notes_on_the_results": {"notes": ["The band edges are HSE06's, by our DFT code, 6.8 eV apart. Aligned by the mean electrostatic potential, HSE06's valence-band top lies 0.55 eV below r²SCAN+rVV10's, and its conduction-band bottom 0.29 eV above r²SCAN+rVV10's, whose gap is 5.92 eV with the supercell's settings. The 4f electrons of Dy are held in the core, so any band edge, level or trapping that they would bring is left out. Unless it is said below, a deep level stays put while those edges move, so its depth changes by that edge's shift.", "The defect's levels aren't settled, since at a charge of +3 the whole cell rearranged. Started from the same rearrangement, the perfect supercell gains nothing that matters in PBEsol, so the rearrangement is the defect's own, and reaches too far for this cell.", "The study goes on without counting those runs of the defect, so none of the numbers below is settled. As the Fermi level rises through the gap, the defect's charge goes from +3 to +2, then +1, then 0, then −1. (+3/+2) lies 4.14 eV above the valence-band top and 2.63 eV below the conduction-band bottom. (+2/+1) lies 4.81 eV above the valence-band top and 1.96 eV below the conduction-band bottom. (+1/0) lies 5.38 eV above the valence-band top and 1.38 eV below the conduction-band bottom. (0/−1) lies 6.10 eV above the valence-band top and 0.67 eV below the conduction-band bottom.", "At a charge of +3, it has 6 Cl at 2.57 to 2.70 Å, and 2 Cl atoms have moved 0.9 to 1.1 Å towards it. At a charge of +2, with one unpaired electron and 96% of the atoms' spin on two Dy, it has 6 Cl at 2.62 to 2.73 Å, and 3 Cl atoms have moved 0.8 to 1.0 Å off their sites. At a charge of +1, with two unpaired electrons and 54% of the atoms' spin on one Dy, it has 6 Cl at 2.64 to 2.87 Å, and 2 Cl atoms have moved 0.9 to 1.1 Å off their sites. At a charge of 0, with one unpaired electron and 78% of the atoms' spin on two Dy, it has 6 Cl at 2.67 to 2.96 Å and 2 Dy at 3.20 to 3.26 Å, and one Cl atom has moved 1.1 Å away from it. At a charge of −1, it has 6 Cl at 2.66 to 3.05 Å and 2 Dy at 3.15 to 3.23 Å, and one Cl atom has moved 1.2 Å away from it.", "Formation energy, not settled: −0.87 eV with the Fermi level in mid-gap (−11.02 eV at the valence-band top and 2.65 eV at the conduction-band bottom), under the conditions of growth that favour the defect most, with a chemical potential, counted from the element at 0 K, of −0.32 eV for Dy, in equilibrium with solid DyCl₃ from the Materials Project and solid Dy₂Cl₃ (structure by analogy). Under the conditions that favour it least, it costs 6.95 eV more. Where the energy is below zero, the defect would form until it had moved the Fermi level. The competing phases have Dy only as trivalent, so a real phase with another valence could raise the defect's least cost. These energies put the crystal 7 meV per atom above its competing phases of other formulas, which is within the functional's error, so it is taken as level with them, which narrows the chemical potentials' range or fixes them.", "At a charge of +2 the defect can capture a hole from the valence-band top, which frees 4.14 eV. Its luminescence isn't settled, since its levels aren't, so these numbers are only for information. The atoms then move, by 5.3 amu^½ Å in mass-weighted distance, and give 0.99 eV to phonons, so the emission peaks at 3.15 eV. Of that relaxation, 0.35 eV is the correction for the cell's size, mostly for the ions' polarisation beyond it. The motion and its forces are only those within the cell. By the forces that set off that motion, the phonons' mean energy is 26 meV, and so the Huang–Rhys factor is 38. That makes the band 0.38 eV wide at half its height in the cold, and 0.56 eV at 300 K. The two states' parabolas cross 2.5 eV up, which is the classical barrier to capture without light. Any error in HSE06's gap passes into these energies.", "At a charge of +3 and +1 at least one starting structure didn't settle, or rearranged the whole cell, and is left out.", "These further numbers aren't settled. Another state at a charge of +3 isn't counted, since the whole cell rearranged. If it is counted, then by r²SCAN+rVV10's own states, at +3, +2, +1, 0 and −1, (+3/+2) lies 2.15 eV below the conduction-band bottom. The formation energy in mid-gap is then −1.35 eV, under the conditions of growth that favour the defect most."]}, "run_times": {"this_property": ["Our DFT code, r²SCAN single point (20 atoms, 24 k-points): 13 s on 4 vCPUs (Intel Xeon).", "Our DFT code, r²SCAN single point (20 atoms, 90 k-points): 13 s on 16 vCPUs (Intel Xeon).", "Our DFT code, r²SCAN single point with band energies, 2 runs (20 atoms, 24 k-points): 7 s (bands at 51 k-points) and 10 s (bands at 24 k-points) on 16 vCPUs.", "Our DFT code, r²SCAN single point with band energies (20 atoms, 40 k-points, bands at 4 k-points): 23 s on 4 vCPUs (Intel Xeon).", "Our DFT code, HSE06 single point with band energies (20 atoms, 12 k-points, bands at 3 k-points): 85 s on 16 vCPUs (Intel Xeon).", "Our DFT code, r²SCAN DFPT Γ-point phonons, permittivity and Born charges with their ground state (20 atoms, 24 k-points, 96-point k-mesh for the field's response in a reduced basis): 10 min on 16 vCPUs (Intel Xeon).", "pydefect, finite-size charge corrections, 19 runs: 2 to 4 s each on 4 vCPUs (AMD EPYC), summing to 50 s.", "Its runs, timed or not, include those on the perfect crystal, and any on an element, but not those behind its hull of competing phases."]}}